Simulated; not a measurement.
{"formula": "CePdI6", "space_group": "P-31m", "property": "magnetic ground state among collinear orders", "method": {"name": "r²SCAN+rVV10", "program": "dft", "known_error": "On insulators without a U in our tests, it told rightly whether a magnet has a net moment or is an antiferromagnet in 124 of 135, missed measured ordered moments by 0.4 μB on average, and gave an order to 9 of 22 that really have none. Its competing phases and elements may have used any of our builds. Put on one zero, their energies agreed within 0.13 meV per atom in nine of ten, but about one magnetic run in fifty ended in another state."}, "notes": ["The moments are spins alone, and a site's is that within a sphere whose radius is about 0.4 of its atom's shortest bond.", "The values with spin–orbit coupling rest on a further run, with no atom moved and the spins started along c. All the others leave it out.", "r²SCAN leaves the 4f electron of trivalent Ce at the Fermi level, which can make an insulator a metal. A partly filled 4f shell has several states in r²SCAN, and a calculation can end in one that is up to 0.1 eV per atom above the lowest.", "Without a U, the gap in r²SCAN+rVV10 of a compound with moments on an open d shell can be several times too narrow."], "caution": "Some of these results are doubtful; see the notes after them.", "structure": {"cell": {"a": 7.207, "c": 6.972}, "sites": [["Ce", "1a", 0, 0, 0], ["Pd", "1b", 0, 0, 0.5], ["I", "6k", 0.3261, 0, 0.2707]], "relaxed_in": "r²SCAN+rVV10", "starting_structure": "a calculated one from the Alexandria database"}, "values": {"magnetic_order": "antiferromagnetic", "kind_of_order_is_decided_in_this_method": true, "net_moment_μB_per_formula_unit": 0.0, "site_moments_μB": {"Ce": [0.27, -0.27], "Pd": [0.82, -0.82], "I": [0.09, -0.09]}, "with_spin_orbit": {"sizes_of_spin_moments_μB": {"Ce": 0.23, "Pd": 0.82}}, "without_it_on_the_same_k_points": {"sizes_of_spin_moments_μB": {"Ce": 0.27, "Pd": 0.82}}, "list_of_orders": [{"order": "the ground state's order (spins opposed in none of the Pd–Pd pairs at 6.98 Å and 2/3 at 7.21 Å)", "energy_meV_per_magnetic_atom": -6.7}, {"order": "parallel spins", "energy_meV_per_magnetic_atom": 0}, {"order": "spins opposed in all of the Pd–Pd pairs at 6.98 Å and none at 7.21 Å", "energy_meV_per_magnetic_atom": 8.4}, {"order": "spins opposed in all of the Pd–Pd pairs at 6.98 Å and 2/3 at 7.21 Å", "energy_meV_per_magnetic_atom": 18.0}]}, "ground_state": {"method": "r²SCAN+rVV10", "program": "dft", "energy_above_hull_meV_per_atom": 86}, "notes_on_the_results": {"notes": ["By their coarse meshes of k-points, the list's energies can be several meV off.", "Spins are parallel out to 6.97 Å, and opposed in 2/3 of the Pd–Pd pairs at 7.21 Å and in 2/3 at 10.03 Å. The spins form alternating (100) layers, 6.2 Å apart. With its spins parallel, the net moment is 2.00 μB per formula unit, which counts the spin outside the spheres too.", "This is the lowest state found from nine collinear starts. The list's distances and energies, per Pd, are from rougher runs with fewer k-points, on the structure relaxed from parallel spins. With the two compared states relaxed and with the full k-points, this state lies 7.3 meV per Pd below parallel spins. The list leaves out the state without moments, which lies at +282.", "In its magnetic order, a distortion strains the crystal by up to 0.6% and shifts atoms by up to 0.03 Å, which is averaged out in the structure that is given.", "The ground state's band edges weren't searched for again with spin–orbit coupling, so its gap with that may be too wide.", "Its Ce comes out tetravalent, with no moment, which is doubtful in a compound without N, O, F or Cl: in our tests Ce was trivalent in all 30 such compounds that had a gap and a measured structure, though most of their formulas ask for that. So the real crystal, if it exists, may have moments on Ce, and then a narrower gap or none, whatever the method's usual error."]}}